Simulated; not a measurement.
{"formula": "FePt", "space_group": "I4_1/amd", "property": "electric field gradients and quadrupole couplings", "method": {"name": "r²SCAN", "program": "dft", "known_error": "These runs use the DFT code's usual PAW data, as the ground state did."}, "notes": ["The gradients are for atoms at rest. Vzz is the tensor's principal value of largest size.", "Spin–orbit coupling is left out, which can move the gradients at and beside Pt. In our tests it moved some heavy elements' by next to nothing, and Bi's in Bi₂Se₃ by over half.", "We haven't compared a gradient at Pt with measurement, so the known error doesn't cover it.", "The gradients are those of the magnetic state, whose order, uneven filling of the orbitals or slight distortion can give a site a gradient or an asymmetry that the structure's symmetry forbids. Where it makes a site's atoms differ, the largest is given.", "The remaining notes are on the crystal's structure and ground state.", "r²SCAN puts the magnetic metals Cr, Fe and Co too low in energy beside many of their compounds, so one that has been made can seem unstable, most of all where that element is among its competing phases.", "r²SCAN can give a metal moments that are too large, or that the real one lacks, and can choose the wrong order."], "caution": "Some of these results are doubtful; see the notes after them.", "structure": {"origin_choice": 2, "cell": {"a": 3.769, "c": 7.873}, "sites": [["Fe", "4a", 0, 0.75, 0.125], ["Pt", "4b", 0, 0.25, 0.375]], "relaxed_in": "r²SCAN", "starting_structure": "a calculated one from the Alexandria database"}, "values": {"sites": {"Fe": {"Vzz_1e21_V_per_m2": -1.22, "asymmetry": 0.0}, "Pt": {"Vzz_1e21_V_per_m2": -4.56, "asymmetry": 0.0, "Vzz_axis": "along c"}}}, "ground_state": {"method": "r²SCAN", "program": "dft", "energy_above_hull_meV_per_atom": 63, "magnetic_order": "ferromagnetic"}, "notes_on_the_results": {"notes": ["By Löwdin's projections in the DFT code, Pt's d orbitals hold 9.06 electrons, and dxy + dx²−y² − (dxz + dyz)/2 − dz² is +0.02, with z along the axis of Vzz. These counts move charge from anions to cations, so they compare only between sites with like neighbours, and to about 0.03 electron. A positive imbalance makes Vzz more positive, but uneven p orbitals, which aren't counted, often outweigh it.", "The gradient at Pt is what is left of large parts that cancel.", "At Fe, a coarser mesh of k-points may change the gradient by up to a quarter, or by 0.04 × 10²¹ V/m² where it is small.", "The remaining notes are on the crystal's structure and ground state.", "The crystal lies 63 meV per atom above another structure of this formula, a measured one (COD 1540807) in space group P4/mmm."]}, "run_times": {"this_property": ["r²SCAN single point with electric field gradients (4 atoms, 18,000 k-points, spin-polarised): 44 s on 16 vCPUs (Intel Xeon).", "r²SCAN single point with electric field gradients on a coarser k-mesh as a check (4 atoms, 7,776 k-points, spin-polarised): 3.0 min on 4 vCPUs (Intel Xeon).", "r²SCAN single point (4 atoms, 3,888 k-points, spin-polarised): 63 s on 4 vCPUs (AMD EPYC).", "Together these used 28 vCPU-minutes."]}}